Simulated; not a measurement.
{"formula": "CdBrCl", "space_group": "R3m", "property": "one free layer's structure and bands, and the energy to peel it off the crystal", "method": {"name": "r²SCAN+rVV10, with HSE06 for the gap that is marked so", "program": "dft", "known_error": "In our tests its exfoliation energies lay within the wide scatter of measurements for three crystals and 35% under the one measurement for a fourth, the gaps of 11 monolayers were on average a fifth narrower than tunnelling spectra give on a substrate (which itself narrows them), and the ionisation energies of three dichalcogenides were within 0.15 eV of the usual values on a substrate, so that with the narrow gaps their affinities came out 0.4 to 0.6 eV too large, while wide-gap BN's ionisation energy was 1.5 eV too small. Those tests were all without HSE06."}, "notes": ["The layer is polar, so its ionisation energies and affinities are for its lower face and then its upper one, by the heights in its structure.", "The layer's values leave out spin–orbit coupling.", "The shortest contact between the crystal's layers is Br–Cl.", "The layer was relaxed with about 14 Å of vacuum between its images, keeping its symmetry, and wasn't tested for distortions or unstable vibrations. Its cell is converged to about 0.3% by its stress, with any steps made between relaxations in fixed cells.", "The space group and the ground state are the bulk crystal's, as are the sizes of the errors in the later notes, though their warnings about the method hold for the layer too.", "The remaining notes are on the crystal's structure and ground state.", "The gap of a halide in r²SCAN+rVV10 is typically 25 to 35% too narrow, by our tests."], "caution": "Some of these results are doubtful; see the notes after them.", "values": {"exfoliation_energy_meV_per_Å2": 12.3, "exfoliation_energy_meV_per_atom": 54, "layer_band_gap_eV": 4.02, "layer_gap_is_direct": true, "layer_valence_top_at": "Γ", "layer_conduction_bottom_at": "Γ", "layer_band_gap_hse06_eV": 4.65, "layer_ionisation_energy_eV": [7.61, 7.74], "layer_electron_affinity_eV": [3.59, 3.72], "layer_step_in_vacuum_level_eV": 0.13, "layer_magnetic_order": "none", "layer_thickness_between_outermost_nuclei_Å": 3.01, "layer_strain_when_freed_percent": -0.2, "layer_spacing_in_the_crystal_Å": 6.05, "shortest_contact_between_layers_Å": 3.8}, "structure": {"free_layer": {"layer_group_in_its_standard_setting": "p3m1", "cell": {"a": 3.902, "b": 3.902, "gamma": 120.0}, "columns": ["element", "x", "y", "height_Å"], "atoms": [["Cd", 0.0, 0.0, 0.096], ["Br", 0.3333, 0.6667, -1.507], ["Cl", 0.6667, 0.3333, 1.507]], "relaxed_in": "r²SCAN+rVV10"}, "bulk_crystal": {"cell": {"a": 3.91, "c": 18.154}, "sites": [["Cd", "3a", 0, 0, 0], ["Br", "3a", 0, 0, 0.2456], ["Cl", "3a", 0, 0, 0.7441]], "relaxed_in": "r²SCAN+rVV10", "starting_structure": "a calculated one from the Alexandria database"}}, "ground_state": {"method": "r²SCAN+rVV10", "program": "dft", "energy_above_hull_meV_per_atom": 6, "magnetic_order": "none"}, "notes_on_the_results": {"notes": ["Where the edges lie is less sure than the gap, since other valleys may come close.", "In HSE06, by the DFT code, at the same positions and without spin–orbit coupling or a dipole correction, the layer's gap is 4.65 eV, direct or nearly so. The crystal's gap in HSE06 is 4.20 eV."]}, "run_times": {"this_property": ["r²SCAN+rVV10 single point, 6 runs (3 atoms): from 8 s (36 k-points, cell with vacuum) to 17 s (180 k-points) on 4 vCPUs (Intel Xeon), summing to 68 s.", "r²SCAN+rVV10 relaxation in a fixed cell, 3 runs (3 atoms, 36 k-points, cell with vacuum, 4 steps): 10 to 14 s each on 4 vCPUs (Intel Xeon), summing to 36 s.", "r²SCAN+rVV10 single point with band energies, 2 runs (3 atoms, 36 k-points, cell with vacuum): 8 s (bands at 12 k-points) and 25 s (bands at 55 k-points) on 4 vCPUs (Intel Xeon).", "HSE06 single point with band energies, 2 runs (3 atoms, bands at 2 k-points): 6 s (64 k-points) and 8 s (36 k-points, cell with vacuum) on 16 vCPUs (AMD EPYC).", "Together these used 13 vCPU-minutes."]}}